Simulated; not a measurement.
{"formula": "RbTlZrTe3", "space_group": "P2_1/m", "property": "Bader charges", "method": {"name": "r²SCAN+rVV10, with Bader's analysis of the density", "program": "our DFT code", "known_error": "In our tests on over 100 crystals, our DFT code's and VASP's mean charges of an element differed by 0.01 e in the median, and by about 0.3 e at most, in perchlorates, where our DFT code's match a calculation with all the electrons."}, "notes": ["Sites are numbered by element in the order of the structure's list, and are given only where an element's atoms differ by 0.05 e or more.", "A Bader charge is not an oxidation state: in a salt it's usually smaller, and in an alloy it also counts how the atoms share the space.", "Our own script averages the atoms' charges, and gives any maximum of the density on a bond between two like atoms of a non-metal or metalloid to those atoms.", "The values leave out spin–orbit coupling."], "caution": "The crystal's structure or ground state is in some doubt; see the notes after the results.", "structure": {"cell": {"a": 8.525, "b": 4.239, "c": 11.697, "beta": 95.48}, "sites": [["Rb", "2e", 0.2481, 0.25, 0.4812], ["Tl", "2e", 0.9373, 0.25, 0.8587], ["Zr", "2e", 0.5944, 0.25, 0.1645], ["Te", "2e", 0.3068, 0.25, 0.988], ["Te", "2e", 0.5617, 0.25, 0.7148], ["Te", "2e", 0.885, 0.25, 0.297]], "relaxed_in": "r²SCAN+rVV10", "starting_structure": "a calculated one from the Open Quantum Materials Database"}, "values": {"mean_charges_e": {"Rb": 0.78, "Tl": 0.45, "Zr": 1.82, "Te": -1.02}, "charges_of_unlike_sites_e": {"Te1": -0.97, "Te2": -1.09, "Te3": -0.99}, "mean_basin_volumes_Å3": {"Rb": 29.7, "Tl": 31.3, "Zr": 15.7, "Te": 44.6}}, "ground_state": {"method": "r²SCAN+rVV10", "program": "our DFT code", "energy_above_hull_meV_per_atom": 0, "magnetic_order": "none"}, "notes_on_the_results": {"notes": ["The remaining notes are on the crystal's structure and ground state.", "In r²SCAN+rVV10, a gap as narrow as this crystal's is often half the real one, or less."]}, "run_times": {"this_property": ["Our DFT code, r²SCAN+rVV10 single point with Bader charges (12 atoms, 100 k-points): 21 s on 16 vCPUs (Intel Xeon)."]}}